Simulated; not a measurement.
{"formula": "La8RhIn2", "space_group": "C2/m", "property": "relaxed structure and formation energy", "method": {"name": "r²SCAN", "program": "dft", "known_error": "On alloys and other crystals with few anions or none in our tests, it missed measured formation enthalpies by 0.05 eV per atom and volumes by 1.5% on average. Its competing phases and elements may have used any of our builds. Put on one zero, their energies agreed within 0.13 meV per atom in nine of ten, but about one magnetic run in fifty ended in another state."}, "notes": ["The hull is built from a list of measured and predicted phases of these elements, in the same method. Most of those were relaxed by a learned potential and then loosely by DFT, which in a few left the potential's cell as it was.", "In our tests the cohesive energies of 22 transition metals missed by 0.4 eV per atom on average, and a compound carries its elements' errors in proportion.", "The states at the Fermi level are averaged over about 0.1 eV.", "A label such as La1 counts that element's sites, in the structure's order.", "The formation energy is relative to double hcp La, fcc Rh and tetragonal In.", "Our list of phases has no other structure of this formula, so none was compared."], "values": {"formation_energy_eV_per_atom": -0.432, "energy_above_hull_meV_per_atom": 26, "cohesive_energy_eV_per_atom": 4.22, "band_gap_eV": 0.0, "states_at_fermi_level_per_eV_per_atom": 0.98, "unenhanced_sommerfeld_coefficient_mJ_per_K2_per_mol_of_atoms": 2.32, "density_g_per_cm3": 6.88, "volume_Å3_per_atom": 31.68, "magnetic_order": "none", "dimensions_of_bonding": 3, "is_polar": false, "nearest_neighbours_Å": {"La–Rh": 2.73, "La–La": 3.12, "La–In": 3.41}, "neighbours": {"La1": "1 Rh at 2.73 Å, 7 La at 3.35 to 4.01 Å and 2 In at 3.50 Å", "La2": "1 Rh at 3.00 Å, 7 La at 3.23 to 3.85 Å and 3 In (2 at 3.42 and 1 at 3.49 Å)", "La3": "8 La at 3.23 to 4.10 Å and 4 In (1 at 3.41, 2 at 3.46 and 1 at 3.71 Å)", "La4": "8 La (3 at 3.12 to 3.35 and 5 at 3.80 to 4.10 Å), 2 Rh at 3.23 Å and 2 In at 3.53 and 3.77 Å", "Rh": "8 La (2 at 2.73, 2 at 3.00 and 4 at 3.23 Å)", "In": "11 La at 3.41 to 3.77 Å"}, "lowest_mixture_of_other_formulas": [{"formula": "La3In", "space_group": "P6_3/mmc", "share_of_atoms": 0.582, "formation_energy_eV_per_atom": -0.392, "structure_is_by_analogy": true}, {"formula": "La15Rh5In2", "space_group": "R3m", "share_of_atoms": 0.4, "formation_energy_eV_per_atom": -0.576, "structure_is_by_analogy": true}, {"formula": "La", "share_of_atoms": 0.018}], "energy_above_that_mixture_meV_per_atom": 26}, "structure": {"cell": {"a": 18.748, "b": 5.663, "c": 7.013, "beta": 110.61}, "sites": [["La", "4i", 0.0922, 0, 0.4006], ["La", "4i", 0.1474, 0, 0.9215], ["La", "4i", 0.2884, 0, 0.7591], ["La", "4i", 0.4969, 0, 0.2194], ["Rh", "2a", 0, 0, 0], ["In", "4i", 0.3242, 0, 0.3148]], "relaxed_in": "r²SCAN", "before_relaxation": {"source": "a calculated one from the Alexandria database", "space_group": "C2/m", "cell": {"a": 18.569, "b": 5.675, "c": 7.054, "beta": 110.22}, "sites": [["La", "4i", 0.0937, 0, 0.4064], ["La", "4i", 0.1465, 0, 0.9241], ["La", "4i", 0.2911, 0, 0.7549], ["La", "4i", 0.4967, 0, 0.2228], ["Rh", "2a", 0, 0, 0], ["In", "4i", 0.3232, 0, 0.31]]}}, "notes_on_the_results": {"notes": ["DFT reaches this structure both by itself and after a learned potential has taken the relaxation's first steps. No distortion of lower symmetry was looked for, except any that an order of spins or orbitals brings, so the crystal may be unstable against one.", "The La₃In in the mixture lies 6 meV per atom below a measured form, which is in space group Pm-3m (COD 1538828).", "No lower state came from starting with parallel or opposed spins. The first, coarse run had moments, which died in the relaxation."]}, "run_times": {"relaxation_and_ground_state": ["The learned potential PET-MAD, first guess at the structure, which DFT may not use (11 atoms): 14 s on 4 vCPUs (AMD EPYC).", "r²SCAN single point, 3 runs (11 atoms): from 24 s (100 k-points, light settings) to 42 s (36 k-points, spin-polarised) on 4 vCPUs (AMD EPYC), summing to 99 s.", "r²SCAN single point, 19 runs (11 atoms): from 10 s to 30 s (both of those: 100 k-points, spin-polarised, light settings) on 16 vCPUs, summing to 5.1 min.", "r²SCAN relaxation, 3 runs (11 atoms): from 12 s (48 k-points, 6 steps) to 84 s (120 k-points, spin-polarised, 8 steps) on 16 vCPUs (AMD EPYC), summing to 2.7 min.", "r²SCAN single point with band energies (11 atoms, 144 k-points, bands at 204 k-points): 38 s on 16 vCPUs (AMD EPYC).", "Together these used 2.4 vCPU-hours."]}}